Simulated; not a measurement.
{"film": "amorphous In–Ga–Zn oxide (In:Ga:Zn = 1:1:2)", "defect": "one H in an oxygen vacancy", "method": "Plane-wave PAW DFT in VASP 6.6.1, with the potentials In_d, Ga_d_GW, Zn, O and H, at 450 eV, in a periodic amorphous cell of about 72 metal atoms, made self-consistent at the one k-point (¼, ¼, ¼). Each run begins with a rough one in PBEsol, which in a charged cell gives a BRMIX warning, as it starts from neutral atoms. Every run is a single point at a structure that r²SCAN relaxed in our DFT code, in a cell that a learned potential had quenched. A defect's structure is a minimum from a search about one site. It needn't be the lowest there, nor its charge the stable one. The cell has one defect for about 100 O, and a uniform background cancels any charge. Its O are matched to the perfect film's by the least movement, which also names any vacant site, and a distance from the defect is from the nearest of that site and its H. r²SCAN and LAK are meta-GGAs, and HSE06 is a screened hybrid. A hyperfine coupling, as ESR or ENDOR sees it, is between the cell's one unpaired electron and a nucleus, with the atoms at rest, scalar relativity and no spin–orbit coupling. It has an isotropic (Fermi contact) part and a dipolar one, and its principal values include both. The core's polarisation is included for O, and left out for the metals. The nuclear g-factors are 5.586 for ¹H, −0.758 for ¹⁷O, 1.231 for ¹¹⁵In, 1.344 for ⁶⁹Ga and 0.350 for ⁶⁷Zn, from PySCF's table. An atom's spin is that within its own sphere, so the atoms' spins add up to less than one, and H's small sphere holds only about 37% of a neutral H atom's. The spread is the share of the atoms over which the spin lies, by the participation ratio of their spins' sizes. The pattern's standard deviation is that in field of all the ESR lines together, resolved splittings included, from the couplings of all the cell's In, Ga and H, taken as those isotopes, over all directions, at a g of 2 and in a much greater field. It isn't one line's width, and where one nucleus gives most of it, ESR may see separate lines. In, Ga and Zn count as bonded to O within 2.65, 2.35 and 2.5 Å, and to H within 2.45, 2.2 and 2.25, and H to O within 1.3.", "film's_making": "The film is modelled by 8 cubic, periodic and stoichiometric cells of 162 atoms, with no surface and no hydrogen of their own. A learned potential cooled each from a melt, at 30 K/ps from 1,900 to 700 K, at no pressure. Most compositions were cooled more slowly, but those like this one then tend to crystallise. r²SCAN relaxed the cells to zero pressure, though a cube keeps a shear stress of about 1 GPa, and aged them: it put a vacancy (neutral, and +2) or a proton at each O, or a hydride beside each metal atom, relaxed, undid that and relaxed again, and kept any form that was over 0.04 eV lower with no O–O or metal–metal bond. A wider search can still find lower ones. A sputtered or ALD film isn't made so, and its structure may differ.", "known_errors": "Such a form is almost never the stable one, and many sites have none. Of about 2,100, 99% lay over the mean of the two neighbouring charges in HSE06, and a neutral H atom by 1.7 to 3.2 eV. In eight small radicals in r²SCAN, each element's largest principal values were on average within 3% of those of PySCF with all electrons. In another, whose spin lies in a p orbital of O, r²SCAN's isotropic part there was 50% too large, and HSE06's 4%. At a Zn with spin in its d shell, the core's term that is left out can exceed the isotropic coupling. In six defects' cells in r²SCAN, four k-points moved the largest isotropic coupling by at most 3%, though in three the gap closed, so a larger cell, which wasn't tried, might not hold the electron so. LAK's and HSE06's values are at r²SCAN's structure, and would differ at their own. No second code has repeated a film.", "lab_check": "Against the largest principal values at ten nuclei, of interstitial Zn in ZnSe, H in CaF₂, muonium in MgO and the radicals ZnH, GaO and InO, HSE06's median miss was 5%, with eight within 30%, which passes our bars of 15% and three quarters. r²SCAN's was 5%, and LAK's 6%. But the only Ga and In among them, in GaO and InO, were 46 and 68% too small in HSE06, 30 and 44% in r²SCAN, and 10 and 12% in LAK. We found no measured coupling of a vacancy, or in a film.", "series": "Hyperfine couplings: single H atoms in oxygen vacancies in amorphous In–Ga–Zn oxide (In:Ga:Zn = 1:1:2)", "cell": {"name": "cell 2, site 126, from a later search", "atoms_with_no_defect": "In18 Ga18 Zn36 O90", "side_Å": 12.79, "film's_density_g/cm³": 5.67}, "charge": "0", "hydrogen_is": "H on metal", "metals_about_the_vacant_site_in_the_perfect_film": "In3Zn", "atoms_within_4_Å_of_the_defect_or_described_below,_by_their_numbers_in_this_cell,_xyz_in_Å": "the vacant site: 0.27 0.36 -0.45; H 161: 0.00 0.00 0.00; Zn 58: 1.60 -0.27 0.77; In 2: -1.83 -0.23 0.31; In 3: 1.24 -0.62 -1.93; O 96: -0.28 0.54 -2.96; In 17: -0.46 2.38 -1.95; O 137: 1.02 0.58 2.35; O 94: -1.80 2.10 -0.48; O 131: 0.42 -2.47 -1.14; O 119: -2.20 -1.24 -1.56; O 80: -1.72 -1.99 1.69; O 102: 1.62 -2.26 1.42; O 77: 3.35 0.08 0.04; O 144: 1.54 3.05 -1.59; O 132: -2.41 0.85 2.06; O 122: 2.46 0.80 -3.06; In 1: 0.20 -1.86 3.00; Zn 64: -1.70 -0.61 -3.40; In 15: -0.82 1.50 3.31; Ga 25: 1.06 -3.58 0.20; In 0: 3.57 2.01 -1.68; Zn 41: -1.39 3.64 0.92; In 4: -1.35 -3.21 -1.84", "about_this_form": ["In r²SCAN this form's highest filled level lies over the conduction edge or within 0.3 eV of it, so in a larger cell the band may take its electrons."], "electrons": "one more than O²⁻, OH⁻, H⁻ and H₂ need", "spin's_spread": {"r²SCAN": 0.058, "LAK": 0.048, "HSE06": 0.04}, "atom_with_the_most_spin_in_its_sphere": {"r²SCAN": "In 3", "LAK": "In 3", "HSE06": "In 3"}, "nuclei,_which_are_any_H_and_the_atoms_with_the_most_spin_or_contact_density": [{"nucleus": "¹H of atom 161", "neighbours_(and_how_many_O_each_metal_has)": "Zn at 1.80 Å (3 O), In at 1.87 Å (5 O), In at 2.38 Å (4 O); nearest O at 2.63 and 2.75 Å", "spin_in_s,_p_and_d": {"r²SCAN": "0.019 0.003 0.000", "LAK": "0.014 0.003 0.000", "HSE06": "0.015 0.003 0.000"}, "isotropic_coupling_MHz": {"r²SCAN": 74.6, "LAK": 57.1, "HSE06": 57.0}, "principal_values_MHz": {"r²SCAN": [67.8, 68.7, 87.4], "LAK": [48.9, 50.0, 72.5], "HSE06": [48.8, 49.8, 72.4]}}, {"nucleus": "¹¹⁵In of atom 3", "neighbours": "O at 2.14, 2.17, 2.18 and 2.18 Å; H at 2.38 Å; nearest metal Zn at 2.75 Å", "from_the_defect_Å": 2.02, "in_the_perfect_film": "O at 2.08, 2.10, 2.12, 2.12 and 2.13 Å; nearest metal Zn at 3.04 Å", "moved_from_there_Å": 0.24, "spin_in_s,_p_and_d": {"r²SCAN": "0.146 0.053 0.003", "LAK": "0.164 0.068 0.000", "HSE06": "0.186 0.061 0.005"}, "isotropic_coupling_MHz": {"r²SCAN": 4778, "LAK": 5173, "HSE06": 5420}, "principal_values_MHz": {"r²SCAN": [4724, 4726, 4884], "LAK": [5102, 5108, 5309], "HSE06": [5353, 5357, 5551]}}, {"nucleus": "¹¹⁵In of atom 2", "neighbours": "O at 2.14, 2.16, 2.19, 2.24 and 2.46 Å; H at 1.87 Å; nearest metal Zn at 2.97 Å", "from_the_defect_Å": 1.87, "in_the_perfect_film": "O at 2.13, 2.15, 2.17, 2.26, 2.26 and 2.40 Å; nearest metal Zn at 2.99 Å", "moved_from_there_Å": 0.15, "spin_in_s,_p_and_d": {"r²SCAN": "0.033 0.027 0.006", "LAK": "0.038 0.031 0.004", "HSE06": "0.044 0.029 0.006"}, "isotropic_coupling_MHz": {"r²SCAN": 1050, "LAK": 1098, "HSE06": 1247}, "principal_values_MHz": {"r²SCAN": [1019, 1021, 1110], "LAK": [1065, 1067, 1163], "HSE06": [1213, 1214, 1313]}}, {"nucleus": "¹⁷O of atom 122", "neighbours_(and_how_many_O_each_metal_has)": "Zn at 2.15 Å (4 O), In at 2.15 Å (6 O), In at 2.17 Å (6 O), In at 2.18 Å (4 O)", "from_the_defect_Å": 3.43, "in_the_perfect_film": "In at 2.07 Å (6 O), In at 2.08 Å (5 O), In at 2.13 Å (6 O)", "moved_from_there_Å": 0.32, "spin_in_s,_p_and_d": {"r²SCAN": "0.008 0.047 0.000", "LAK": "0.007 0.053 0.000", "HSE06": "0.008 0.053 0.000"}, "isotropic_coupling_MHz": {"r²SCAN": -71.6, "LAK": -69.2, "HSE06": -72.3}, "principal_values_MHz": {"r²SCAN": [-62.1, -62.3, -90.3], "LAK": [-59.5, -59.7, -88.5], "HSE06": [-61.2, -61.4, -94.3]}}, {"nucleus": "¹⁷O of atom 77", "neighbours_(and_how_many_O_each_metal_has)": "Ga at 1.89 Å (4 O), Zn at 1.93 Å (3 O), Zn at 2.02 Å (4 O), In at 2.59 Å (6 O)", "from_the_defect_Å": 3.14, "in_the_perfect_film": "Ga at 1.87 Å (4 O), Zn at 1.89 Å (4 O), Zn at 2.02 Å (4 O), In at 2.60 Å (6 O)", "moved_from_there_Å": 0.07, "spin_in_s,_p_and_d": {"r²SCAN": "0.011 0.040 0.000", "LAK": "0.011 0.046 0.000", "HSE06": "0.012 0.042 0.000"}, "isotropic_coupling_MHz": {"r²SCAN": -101, "LAK": -108, "HSE06": -107}, "principal_values_MHz": {"r²SCAN": [-93, -93, -117], "LAK": [-99, -100, -124], "HSE06": [-98, -98, -125]}}, {"nucleus": "⁶⁷Zn of atom 58", "neighbours": "O at 1.88, 1.93 and 2.10 Å; H at 1.80 Å; nearest metal In at 2.75 Å", "from_the_defect_Å": 1.8, "in_the_perfect_film": "O at 1.88, 1.89, 1.97 and 2.14 Å; nearest metal In at 3.04 Å", "moved_from_there_Å": 0.11, "spin_in_s,_p_and_d": {"r²SCAN": "0.008 0.006 0.014", "LAK": "0.008 0.008 0.014", "HSE06": "0.010 0.008 0.014"}, "isotropic_coupling_MHz": {"r²SCAN": 38.8, "LAK": 38.2, "HSE06": 43.7}, "principal_values_MHz": {"r²SCAN": [34.3, 38.5, 43.5], "LAK": [33.3, 37.1, 44.1], "HSE06": [38.8, 42.9, 49.5]}}, {"nucleus": "¹¹⁵In of atom 4", "neighbours": "O at 2.04, 2.09, 2.12, 2.16 and 2.17 Å; nearest metal Zn at 3.00 Å", "from_the_defect_Å": 3.94, "in_the_perfect_film": "O at 2.05, 2.09, 2.13, 2.15 and 2.18 Å; nearest metal Zn at 3.01 Å", "moved_from_there_Å": 0.04, "spin_in_s,_p_and_d": {"r²SCAN": "0.006 0.004 0.001", "LAK": "0.006 0.005 0.001", "HSE06": "0.006 0.005 0.001"}, "isotropic_coupling_MHz": {"r²SCAN": 198, "LAK": 165, "HSE06": 164}, "principal_values_MHz": {"r²SCAN": [193, 193, 207], "LAK": [159, 160, 175], "HSE06": [158, 158, 174]}}], "ESR_pattern's_standard_deviation_mT": {"whole": {"r²SCAN": 503.0, "LAK": 543.2, "HSE06": 571.2}, "without_the_nucleus_that_adds_most": {"r²SCAN": 112.4, "LAK": 115.1, "HSE06": 129.9}}, "run_times": ["r²SCAN single point with spin, and hyperfine couplings, in VASP (162 atoms): 1,971 s on 16 vCPUs (AMD EPYC).", "LAK single point with spin, and hyperfine couplings, in VASP (162 atoms): 3,409 s on 16 vCPUs (AMD EPYC).", "HSE06 single point with spin, and hyperfine couplings, in VASP (162 atoms): 3,927 s on 32 vCPUs (Intel Xeon)."]}